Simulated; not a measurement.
{"film": "amorphous In–Ga–Zn oxide (In:Ga:Zn = 10:1:1)", "defect": "one added H", "method": "Plane-wave PAW DFT in VASP 6.6.1, with the potentials In_d, Ga_d_GW, Zn, O and H, at 450 eV, in a periodic amorphous cell of about 72 metal atoms, made self-consistent at the one k-point (¼, ¼, ¼). Each run begins with a rough one in PBEsol, which in a charged cell gives a BRMIX warning, as it starts from neutral atoms. Every run is a single point at a structure that r²SCAN relaxed in our DFT code, in a cell that a learned potential had quenched. A defect's structure is a minimum from a search about one site. It needn't be the lowest there, nor its charge the stable one. The cell has one defect for about 100 O, and a uniform background cancels any charge. Its O are matched to the perfect film's by the least movement, which also names any vacant site, and a distance from the defect is from the nearest of that site and its H. The O K edge is the absorption of X-rays by one O's 1s electron, in the dipole approximation, as the mean of three polarisations. The cell is made self-consistent, without spin, with a whole 1s electron or half of one taken from that O and from the cell, in the meta-GGA r²SCAN or LAK. With that density held, the empty levels are found at four special k-points. A line's energy is its level, plus the cost in total energy of the whole hole in the same functional, plus one constant for each method, which puts crystalline ZnO's highest peak at 537.6 eV, the median of seven published spectra, which span 1.1 eV. Lines are Gaussians, 1 eV wide at half height, and there are no vibrations or excitations of a second electron. Everything is for 528 to 548 eV. The edge is where the cross-section first reaches 0.25 Mb, the mean energy is weighted by it, and a peak is a maximum that stands out by 3% of the highest. An initial-state shift is the depth of r²SCAN's 1s level with no hole, less the mean in the perfect cell. For that, the levels of the half of the atoms that lie furthest from the defect are aligned with the perfect cell's. The O is the hydroxyl's, or at a vacancy the one within 4 Å whose level the vacancy changes most, up or down. It's compared with the O at the same site of the perfect film. A film's spectrum would be the mean over all its O. The initial-state shifts aren't corrected for the charged defect's periodic images or background. In, Ga and Zn count as bonded to O within 2.65, 2.35 and 2.5 Å, and to H within 2.45, 2.2 and 2.25, and H to O within 1.3.", "film's_making": "The film is modelled by 7 cubic, periodic and stoichiometric cells of 177 atoms, with no surface and no hydrogen of their own. A learned potential cooled each from a melt, at 30 K/ps from 1,900 to 700 K, at no pressure. Most compositions were cooled more slowly, but those like this one then tend to crystallise. 1 more of this film's cells was dropped for beginning to crystallise. r²SCAN relaxed the cells to zero pressure, though a cube keeps a shear stress of about 1 GPa, and aged them: it put a vacancy (neutral, and +2) or a proton at each O, or a hydride beside each metal atom, relaxed, undid that and relaxed again, and kept any form that was over 0.04 eV lower with no O–O or metal–metal bond. A wider search can still find lower ones. A sputtered or ALD film isn't made so, and its structure may differ.", "known_errors": "At three sites in r²SCAN with a whole hole, a 3×3×3 mesh in place of the four k-points changed the cross-section by 1% on average, and moved the edge and peaks by at most 0.1 eV, though a faint peak can come or go. No larger cell was tried, and no second code has repeated a spectrum.", "lab_check": "Six measured peaks of crystalline β-Ga₂O₃, In₂O₃ and Mg(OH)₂ were compared with our nearest ones. On the scale that we had fixed beforehand, from the highest peaks of ZnO and MgO, r²SCAN's with a whole hole were 1.0 eV off on average, or 30% of the peaks' spacing, which misses our bar of 15%. That matched different peaks of MgO, so after seeing the spectra we set the scale here on ZnO alone. On it the miss is 0.5 eV (15%) with a whole hole in either functional, which is no fresh test. Half a hole does as well on the oxides, but gives no separate first peak in the hydroxide. The heights weren't checked, and we found no measured spectrum of a film like these or of a defect.", "series": "O K edges: added H atoms in amorphous In–Ga–Zn oxide (In:Ga:Zn = 10:1:1)", "cell": {"name": "cell 2, site 75", "atoms_with_no_defect": "In60 Ga6 Zn6 O105", "side_Å": 13.31, "film's_density_g/cm³": 6.57}, "charge": "+1", "hydrogen_is": "a hydroxyl", "atoms_within_4_Å_of_the_defect_or_described_below,_by_their_numbers_in_this_cell,_xyz_in_Å": "H 177: 0.00 0.00 0.00; O 148: -0.18 -0.48 0.83; O 99: -1.29 -0.74 -1.74; O 76: 2.10 -0.49 -1.21; In 41: 1.97 -0.93 1.27; O 151: -0.13 2.23 -1.24; In 17: -1.93 -1.74 0.09; O 89: 2.30 1.08 0.87; In 56: -1.70 1.00 1.86; In 44: 0.59 -0.81 -2.70; O 75: -0.29 2.44 1.87; In 52: 1.20 2.84 0.43; O 105: -2.93 1.48 -0.05; O 154: -2.53 -0.87 2.05; In 1: -2.02 2.01 -1.92; Ga 61: 3.23 1.03 -0.90; O 134: -0.67 -3.51 -0.01; O 171: 1.80 -3.00 0.86; O 131: 2.49 2.69 -1.33; Zn 70: 0.95 -3.75 -1.01", "about_this_form": ["The film doesn't go back once this defect is undone, so its changes include a lasting rearrangement."], "O": "atom 148", "is": "a hydroxyl's O", "neighbours_(and_how_many_O_each_metal_has)": "In at 2.24 Å (6 O), In at 2.28 Å (6 O), In at 2.36 Å (6 O); H at 0.974 Å", "from_the_defect_Å": 0.97, "in_the_perfect_film": "In at 2.10 Å (6 O), In at 2.17 Å (7 O), In at 2.26 Å (6 O), In at 2.58 Å (6 O)", "moved_from_there_Å": 0.66, "initial-state_shift_in_r²SCAN_eV": 1.18, "of_which_the_change_from_the_perfect_film_eV": 1.33, "absorption_in_the_perfect_film": {"cross-section_in_Mb_at_every_0.5_eV_from_528_eV": {"r²SCAN, whole hole": "0.00 0.00 0.00 0.00 0.01 0.05 0.13 0.32 0.60 0.91 1.19 1.13 0.74 0.46 0.45 0.54 0.62 0.69 0.73 0.73 0.73 0.71 0.67 0.60 0.51 0.45 0.43 0.41 0.37 0.28 0.21 0.20 0.21 0.24 0.28 0.31 0.33 0.33 0.33 0.35 0.38", "r²SCAN, half a hole": "0.00 0.00 0.00 0.02 0.04 0.10 0.21 0.36 0.56 0.90 1.31 1.26 0.83 0.58 0.56 0.64 0.73 0.80 0.84 0.87 0.89 0.88 0.84 0.78 0.72 0.68 0.59 0.51 0.40 0.29 0.25 0.25 0.26 0.29 0.33 0.35 0.35 0.34 0.36 0.39 0.40", "LAK, whole hole": "0.00 0.00 0.00 0.00 0.02 0.05 0.14 0.33 0.61 0.91 1.17 1.09 0.72 0.48 0.47 0.54 0.60 0.66 0.70 0.69 0.69 0.66 0.63 0.57 0.49 0.44 0.43 0.42 0.37 0.28 0.21 0.20 0.21 0.24 0.27 0.30 0.32 0.32 0.33 0.35 0.38"}, "peaks_in_eV_(and_Mb)": {"r²SCAN, whole hole": "533.2 (1.22), 538.0 (0.73)", "r²SCAN, half a hole": "533.2 (1.36), 538.0 (0.89)", "LAK, whole hole": "533.1 (1.19), 537.0 (0.70)"}, "edge_eV": {"r²SCAN, whole hole": 531.35, "r²SCAN, half a hole": 531.16, "LAK, whole hole": 531.32}, "mean_energy_eV": {"r²SCAN, whole hole": 537.93, "r²SCAN, half a hole": 537.99, "LAK, whole hole": 537.91}}, "absorption_with_the_defect": {"cross-section_in_Mb_at_every_0.5_eV_from_528_eV": {"r²SCAN, whole hole": "0.00 0.00 0.00 0.00 0.00 0.00 0.00 0.00 0.01 0.03 0.09 0.26 0.54 0.84 1.19 1.47 1.45 1.15 0.89 0.89 0.84 0.82 0.78 0.70 0.66 0.61 0.54 0.48 0.45 0.44 0.44 0.42 0.36 0.30 0.28 0.28 0.30 0.31 0.33 0.35 0.39", "r²SCAN, half a hole": "0.00 0.00 0.00 0.00 0.00 0.00 0.00 0.01 0.02 0.06 0.13 0.27 0.44 0.64 0.80 0.87 0.87 0.87 1.02 1.23 1.23 1.20 1.10 1.00 0.91 0.80 0.74 0.68 0.65 0.64 0.59 0.51 0.41 0.36 0.35 0.35 0.36 0.37 0.37 0.39 0.42", "LAK, whole hole": "0.00 0.00 0.00 0.00 0.00 0.00 0.00 0.00 0.01 0.03 0.08 0.22 0.50 0.84 1.27 1.60 1.50 1.13 0.83 0.81 0.80 0.77 0.76 0.68 0.61 0.58 0.52 0.48 0.44 0.42 0.43 0.43 0.39 0.32 0.29 0.29 0.29 0.30 0.32 0.34 0.36"}, "peaks_in_eV_(and_Mb)": {"r²SCAN, whole hole": "535.7 (1.50)", "r²SCAN, half a hole": "537.7 (1.25)", "LAK, whole hole": "535.6 (1.62)"}, "edge_eV": {"r²SCAN, whole hole": 533.49, "r²SCAN, half a hole": 533.45, "LAK, whole hole": 533.56}, "mean_energy_eV": {"r²SCAN, whole hole": 538.97, "r²SCAN, half a hole": 539.58, "LAK, whole hole": 538.94}}, "change_from_the_perfect_film_eV": {"edge": {"r²SCAN, whole hole": 2.14, "r²SCAN, half a hole": 2.29, "LAK, whole hole": 2.24}, "mean energy": {"r²SCAN, whole hole": 1.04, "r²SCAN, half a hole": 1.6, "LAK, whole hole": 1.03}}, "run_times": ["r²SCAN ground state, with core levels and field gradients, in VASP, 2 runs (177 to 178 atoms): 622 to 630 s each on 16 vCPUs (AMD EPYC, Intel Xeon).", "r²SCAN single point with a core hole, and its absorption at that density, in VASP, 2 runs (177 to 178 atoms): 2,873 to 3,270 s each on 16 vCPUs (AMD EPYC, Intel Xeon).", "r²SCAN single point with half a core hole, and its absorption at that density, in VASP, 2 runs (177 to 178 atoms): 2,348 to 2,676 s each on 16 vCPUs (AMD EPYC).", "LAK single point with a core hole, and its absorption at that density, in VASP, 2 runs (177 to 178 atoms): 3,236 to 3,441 s each on 16 vCPUs (AMD EPYC).", "LAK ground state, with core levels and field gradients, in VASP, 2 runs (177 to 178 atoms): 697 to 985 s each on 16 vCPUs (AMD EPYC, Intel Xeon)."]}